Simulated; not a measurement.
{"material": "Pm-3n V₃Sn(100) on P6₃/mmc Zr(10-10)", "family": "joints between two conductors", "design": {"substrate": "Zr", "film": "V3Sn", "fit": 1}, "method": "One abrupt interface between two stoichiometric slabs in vacuum, at 0 K, with the film strained to the substrate. Indices are on the axes of each space group's standard setting. Each crystal was relaxed beforehand in r²SCAN+rVV10 in VASP. The learned potential PET-MAD ranked its faces and endings, and with D3 chose the arrangement, and but for magnetic metals and some other magnets set the film's thinning and inner displacements and each slab's far face, which DFT holds as they are. r²SCAN+rVV10 in our DFT code (PAW, 480 eV, dipole correction) relaxed up to 6 Å on each side of the interface, and the same atoms of each slab alone, for up to three pairs of endings. The values are those of the pair with the highest work of separation less the cost of its two cuts, which is the potential's less what the bare slabs gain in DFT.", "check_against_measurements": {"summary": "The works were compared with published values for 30 pairs. The 6 pairs of solid elements, whose values rest on estimated surface energies, were 0.27 J/m² off (root mean square), but the 24 of a metal on a carbide, nitride or boride, mostly measured as liquid drops and then raised by 28% (the median by which the solid metals' calculated surface energies exceed their liquids' measured surface tensions), were 1.3 J/m² too high on average, and their differences hardly beat predicting none (1.15 against 1.26 J/m²). The work functions of 41 faces, nearly all of elements, were 0.31 eV off, and 0.11 eV too low on average. Works between other compounds, and the distance, are unchecked. About a fifth of the library was added after this comparison: most of its magnets, ordered alloys and semimetals, every crystal of over 24 atoms, and those with Pr, Nd or a noble gas.", "properties": {"work of separation": {"bar": "missed, with an error in a change of 1.18 J/m², against a bar of 0.45 and 1.44 for predicting no change", "least_change_taken_as_resolved": "1.45 J/m²"}, "contact potential": {"bar": "missed, with an error in a change of 0.41 eV, against a bar of 0.30 and 0.82 for predicting no change", "least_change_taken_as_resolved": "0.45 eV"}}}, "warnings": ["Nothing tests how far the two crystals would react in time, or whether this interface could be grown. Other faces, endings or oxygen contents can give very different values."], "substrate": {"formula": "Zr", "space_group": "P6_3/mmc", "lattice_lengths_A": [3.236, 3.236, 5.14], "face": "(10-10)", "cells_in_the_ending": 1, "outer_planes_before_relaxing": "Zr, Zr at 0.9 Å, Zr at 2.8 Å", "bare_work_function_eV": 3.79}, "film": {"formula": "V3Sn", "space_group": "Pm-3n", "lattice_lengths_A": [4.928, 4.928, 4.928], "face": "(100)", "cells_in_the_ending": 1, "outer_planes_before_relaxing": "V, V₂Sn at 1.2 Å, V at 2.5 Å", "on_the_relaxed_bare_face": "each element's outermost atom lies at a depth of 0.0 Å for V and 0.8 Å for Sn", "note": "The lattice lengths are the unstrained crystal's, and the bare levels the strained film's.", "bare_work_function_eV": 3.65}, "fit": "2 cells of V₃Sn(100) on 3 of Zr(10-10), with [010] along [0001], in 49.9 Å² and 70 atoms; the film is strained by +4.3% and −1.5% in the plane and −0.8% along its normal", "values": {"work_of_separation_J_per_m2": 3.93, "shortest_distance_across_A": 2.59, "contact_potential_eV": -0.14}, "standard_errors": {}, "definitions": {"work_of_separation_J_per_m2": "The energy to part the interface into two relaxed slabs, with the film still strained.", "shortest_distance_across_A": "The shortest distance between an atom of the substrate and one of the film.", "contact_potential_eV": "The film's work function less the substrate's, on the bare faces that join."}, "search": ["the learned potential PET-MAD, with D3's dispersion, relaxed 32 placings of 2 pairs of endings, and has a work of separation of 4.17 J/m² for this one", "Zr ends, before relaxing and in one cell of its face, in Zr, Zr at 0.9 Å, Zr at 2.8 Å", "V₃Sn ends, before relaxing and in one cell of its face, in V, V₂Sn at 1.2 Å, V at 2.5 Å"], "other_endings": ["in the same DFT with V₃Sn ending in V₂Sn, V at 1.2 Å, V₂Sn at 2.5 Å, which ranks 0.63 J/m² behind: contact potential +0.50 eV and work of separation 3.38 J/m², with a bare work function of 4.29 eV for V₃Sn and V–Zr nearest across (its joined cell's furthest atom, of Zr, moved 1.65 Å; less sure, for a rearranged joined cell)"], "bonding": "shortest distance across 2.59 Å (V–Zr, the film's atom first); contacts within 1.17 times their covalent radii and 0.7 Å of both atoms' shortest: V–Zr 32.1 per nm² at 2.59–3.24 Å, Sn–Zr 8.0 per nm² at 2.85–3.36 Å", "structure": {"cell_A": [[0.0, 5.14, 0.0], [-9.709, 0.0, 0.0], [0.0, 0.0, 38.4]], "symbols": "Zr Zr Zr Zr Zr Zr Zr Zr Zr Zr Zr Zr Zr Zr Zr Zr Zr Zr Zr Zr Zr Zr Zr Zr Zr Zr Zr Zr Zr Zr V V Sn V V V Sn V V V Sn V V V Sn V V V Sn V V V Sn V V V Sn V V V Sn V V V Sn V V V Sn V", "substrate_atoms": 30, "positions_from_the_learned_potential_A": [[-3.25, 3.86, 6.99], [-4.87, 1.29, 7.87], [-4.86, 3.86, 9.67], [-6.48, 1.29, 10.58], [-3.24, 3.86, 12.44], [-4.85, 1.28, 13.37], [-4.85, 3.85, 15.15], [-6.41, 1.27, 16.13], [-3.24, 3.8, 17.92], [-4.83, 1.09, 19.15], [-0.02, 3.86, 6.99], [-1.63, 1.29, 7.87], [-1.63, 3.86, 9.67], [-3.24, 1.29, 10.58], [-0.0, 3.86, 12.44], [-1.62, 1.28, 13.37], [-1.6, 3.85, 15.29], [-3.3, 1.27, 16.14], [-9.66, 3.94, 18.35], [-1.53, 1.37, 18.81], [-6.49, 3.86, 6.99], [-8.1, 1.29, 7.87], [-8.1, 3.86, 9.67], [-0.01, 1.29, 10.58], [-6.47, 3.86, 12.44], [-8.09, 1.28, 13.37], [-8.1, 3.86, 15.3], [-0.0, 1.3, 16.17], [-6.39, 3.79, 17.91], [-8.13, 1.38, 18.81], [-9.67, 5.07, 30.99], [-9.66, 2.56, 30.99], [-7.24, 1.25, 31.41], [-7.24, 3.82, 30.1], [-8.5, 1.25, 28.84], [-5.98, 1.25, 28.83], [-9.67, 3.82, 28.67], [-7.24, 3.82, 27.49], [-9.68, 5.1, 26.33], [-9.68, 2.54, 26.33], [-7.25, 1.25, 26.33], [-7.26, 3.83, 25.18], [-8.52, 1.26, 23.91], [-5.99, 1.11, 23.97], [-9.67, 3.83, 23.84], [-7.24, 4.06, 22.6], [-9.67, 0.02, 21.32], [-9.66, 2.77, 21.26], [-7.15, 1.49, 21.5], [-7.3, 4.05, 20.33], [-4.81, 5.07, 30.99], [-4.81, 2.56, 30.99], [-2.38, 1.25, 31.41], [-2.38, 3.82, 30.1], [-3.65, 1.25, 28.84], [-1.13, 1.25, 28.83], [-4.81, 3.82, 28.67], [-2.39, 3.82, 27.49], [-4.83, 5.1, 26.33], [-4.83, 2.54, 26.33], [-2.4, 1.25, 26.33], [-2.37, 3.83, 25.18], [-3.64, 1.11, 23.97], [-1.11, 1.26, 23.92], [-4.81, 3.66, 23.9], [-2.39, 4.07, 22.6], [-4.81, 0.07, 21.78], [-4.82, 3.13, 20.99], [-2.47, 1.5, 21.51], [-2.33, 4.06, 20.35]], "relaxed_positions_A": [[-3.25, 3.86, 6.99], [-4.87, 1.29, 7.87], [-4.86, 3.86, 9.67], [-6.48, 1.29, 10.58], [-3.24, 3.86, 12.44], [-4.85, 1.28, 13.37], [-4.85, 3.87, 15.16], [-6.41, 1.3, 16.12], [-3.23, 3.83, 17.93], [-4.84, 1.11, 19.19], [-0.02, 3.86, 6.99], [-1.63, 1.29, 7.87], [-1.63, 3.86, 9.67], [-3.24, 1.29, 10.58], [0.0, 3.86, 12.44], [-1.62, 1.28, 13.37], [-1.6, 3.87, 15.3], [-3.3, 1.3, 16.13], [-9.69, 3.92, 18.5], [-1.56, 1.34, 18.83], [-6.49, 3.86, 6.99], [-8.1, 1.29, 7.87], [-8.1, 3.86, 9.67], [-0.01, 1.29, 10.58], [-6.47, 3.86, 12.44], [-8.09, 1.28, 13.37], [-8.1, 3.87, 15.31], [0.0, 1.3, 16.18], [-6.44, 3.83, 17.93], [-8.12, 1.34, 18.83], [-9.66, 5.09, 31.04], [-9.66, 2.57, 31.04], [-7.23, 1.26, 31.47], [-7.24, 3.83, 30.16], [-8.5, 1.26, 28.9], [-5.98, 1.26, 28.89], [-9.66, 3.83, 28.73], [-7.24, 3.83, 27.54], [-9.68, 5.11, 26.38], [-9.68, 2.55, 26.38], [-7.25, 1.26, 26.38], [-7.28, 3.86, 25.21], [-8.51, 1.25, 23.95], [-6.0, 1.14, 23.99], [-9.68, 3.83, 23.86], [-7.23, 4.03, 22.63], [-9.68, 0.03, 21.34], [-9.68, 2.72, 21.28], [-7.19, 1.44, 21.53], [-7.33, 3.99, 20.36], [-4.81, 5.09, 31.04], [-4.81, 2.57, 31.04], [-2.38, 1.26, 31.47], [-2.38, 3.83, 30.16], [-3.65, 1.26, 28.9], [-1.12, 1.26, 28.89], [-4.81, 3.83, 28.73], [-2.38, 3.83, 27.54], [-4.83, 5.11, 26.38], [-4.83, 2.55, 26.38], [-2.4, 1.26, 26.38], [-2.37, 3.86, 25.21], [-3.64, 1.14, 23.99], [-1.13, 1.25, 23.96], [-4.82, 3.68, 23.96], [-2.41, 4.03, 22.63], [-4.82, 0.03, 21.78], [-4.83, 3.07, 21.06], [-2.46, 1.45, 21.53], [-2.33, 3.99, 20.36]], "largest_force_eV_per_A": 0.072}, "run_times": ["structure search with the learned potential PET-MAD and D3 (70 atoms): 171 s on 16 vCPUs (AMD EPYC).", "r²SCAN+rVV10 relaxation of a slab in our DFT code, 5 runs (30 to 70 atoms): 85 to 348 s each on 16 vCPUs (AMD EPYC, Intel Xeon).", "r²SCAN+rVV10 single point of a slab in our DFT code, 5 runs (30 to 70 atoms): 24 to 199 s each on 16 vCPUs (AMD EPYC, Intel Xeon)."]}